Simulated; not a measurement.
{"formula": "Cs2Te", "space_group": "Pnma", "property": "refractive index and optical absorption", "method": {"name": "r²SCAN+rVV10 by independent particles, moved to HSE06's gap, without excitons, local fields, phonons or spin–orbit coupling", "program": "dft", "known_error": "In our tests on 54 crystals with direct gaps over 1.2 eV, it missed the refractive index measured below the gap by 3% on average, while Abbe numbers were about a quarter too high, and absorption near the edge was often only half the measured."}, "notes": ["If p, d or f levels of Te form a band edge, spin–orbit coupling mixes them, which can brighten a weak or forbidden transition, though not one that parity forbids, and can shrink the spread between polarisations.", "The onsets share the error of HSE06's gap. In our tests on 150 semiconductors to which it gave 1 to 4 eV, HSE06 missed the measured gap by 0.3 eV on average, and was up to about 1 eV too narrow in ionic ones.", "The remaining notes are on the crystal's structure and ground state.", "The gap in r²SCAN+rVV10 is typically 20 to 30% too narrow, by our tests.", "With spin–orbit coupling a gap in r²SCAN+rVV10 is usually too narrow, so it needn't be nearer the real one than the gap without."], "caution": "Some of these results are doubtful; see the notes after them.", "values": {"refractive_index_at_long_wavelengths": 2.09, "electronic_permittivity": 4.35, "refractive_index_at_589_nm": 2.24, "refractive_index_at_589_nm_by_polarisation": {"along a": 2.19, "along b": 2.25, "along c": 2.28}, "birefringence_at_long_wavelengths": 0.066, "birefringence_at_589_nm": 0.095, "abbe_number": null, "onset_of_direct_absorption_at_1_per_μm_eV": 3.0, "onset_above_band_gap_eV": 0.35, "onset_of_direct_absorption_at_10_per_μm_eV": 3.46, "direct_absorption_at_589_nm_per_μm": 0, "efficiency_of_an_ideal_solar_cell_0.5_μm_thick_by_direct_absorption_percent": 5.7}, "structure": {"cell": {"a": 8.351, "b": 6.056, "c": 11.527}, "sites": [["Cs", "4c", 0.0289, 0.25, 0.2012], ["Cs", "4c", 0.1921, 0.25, 0.5755], ["Te", "4c", 0.233, 0.25, 0.8969]], "relaxed_in": "r²SCAN+rVV10", "starting_structure": "a calculated one from the Materials Project"}, "ground_state": {"method": "r²SCAN+rVV10", "program": "dft", "energy_above_hull_meV_per_atom": 0, "magnetic_order": "none"}, "notes_on_the_results": {"notes": ["Every transition is moved up by 0.29 eV, which makes the least direct gap 2.65 eV, as in HSE06. That is also its band gap.", "The transition across r²SCAN+rVV10's least direct gap, at Γ, is weak: its Kane energy 2|p|²/m is 0.86 eV, as a mean over polarisations (2.6 along a, 0.00 along b and 0.00 along c). The first transition at that point whose mean Kane energy is 1 eV or more lies 0.37 eV higher.", "Direct absorption that is under 1 per μm, but can still matter in a thick piece, begins at the least direct gap of 2.65 eV.", "Some polarisation reaches 1 per μm at 2.72 eV, and at 3.03 eV all of them do, a spread of 0.30 eV. By axis, it is first reached at 2.72 eV along a, 3.03 eV along b and 3.00 eV along c.", "Up to 10 eV, the mean ε₂, smoothed, has a peak of 7.5 at 4.6 eV.", "The mean index rises by 0.1519 from 656 to 486 nm, for an Abbe number of 8.2, which doesn't count, since the crystal absorbs at or near those wavelengths.", "Sunlight (AM1.5G) offers 4.5 mA/cm² above the band gap of 2.65 eV, of which a film 500 nm thick on a mirror, with no reflection at its front, absorbs 2.6. With only the radiative loss of a perfect absorber with that gap, a film's efficiency would be 5.7%.", "Spin–orbit coupling, which is left out, narrows the least direct gap by 0.14 eV, and may move the onsets by as much."]}, "run_times": {"this_property": ["HSE06 single point with band energies (12 atoms, 16 k-points, bands at 4 k-points): 12 s on 32 vCPUs (AMD EPYC).", "r²SCAN+rVV10 single point with independent-particle optics, 2 runs (12 atoms, 36 k-points): 48 s (1 k-point for the optics, 30 empty bands) and 11 min (95 empty bands) on 4 vCPUs (AMD EPYC).", "Together these used 53 vCPU-minutes."]}}